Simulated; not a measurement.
{"formula": "Sr3Ge2B6O16", "space_group": "P-1", "property": "point defect", "of": {"defect": "O vacancy", "site": ["O", "2i", 0.3312, 0.9347, 0.2043]}, "method": {"name": "HSE06 supercell at one k-point, with the atoms held where r²SCAN left them after a search in PBEsol, and corrected for its size", "program": "VASP 6.6.1, with our DFT code for the band gap and the permittivities, and pydefect 0.10.1 for the correction", "known_error": "Seven anion vacancies' levels were 0.5 eV from measured ones on average."}, "notes": ["The remaining notes are on the crystal's structure and ground state.", "The gap in r²SCAN is typically 20 to 30% too narrow, by our tests."], "caution": "Some of these results are doubtful; see the notes after them.", "structure": {"cell": {"a": 5.005, "b": 7.343, "c": 8.483, "alpha": 76.49, "beta": 77.2, "gamma": 89.74}, "sites": [["Sr", "1a", 0, 0, 0], ["Sr", "2i", 0.0967, 0.593, 0.7575], ["Ge", "2i", 0.2991, 0.1856, 0.553], ["B", "2i", 0.2707, 0.7422, 0.3042], ["B", "2i", 0.46, 0.3117, 0.9606], ["B", "2i", 0.4611, 0.0903, 0.2409], ["O", "2i", 0.0293, 0.3074, 0.6406], ["O", "2i", 0.1869, 0.3216, 0.9883], ["O", "2i", 0.266, 0.1827, 0.3535], ["O", "2i", 0.2935, 0.9639, 0.6885], ["O", "2i", 0.3312, 0.9347, 0.2043], ["O", "2i", 0.3748, 0.6112, 0.1974], ["O", "2i", 0.3871, 0.704, 0.454], ["O", "2i", 0.409, 0.7719, 0.9147]], "relaxed_in": "r²SCAN", "starting_structure": "a measured one from the Crystallography Open Database"}, "values": {"host_band_gap_eV": 6.61, "stable_charges": [2, 0], "further_charges_may_be_stable": true, "transition_levels": [{"charges": "+2/0", "above_valence_band_eV": 3.83, "below_conduction_band_eV": 2.78}]}, "ground_state": {"method": "r²SCAN", "program": "our DFT code", "energy_above_hull_meV_per_atom": 0, "magnetic_order": "none"}, "notes_on_the_results": {"notes": ["Charges from +2 to 0 were calculated, in a supercell of 108 atoms whose images lie 10.2 Å apart. There, at one mean-value k-point, away from Γ, VASP relaxed nine defect structures with PBEsol, and then, with r²SCAN, the best at each charge that the defect held. A relaxation stops, often at its first step in the second functional, once it is predicted to gain under 4 meV more in the first or 8 meV in the second, and that gain is counted. One that runs out of steps may have up to 50 meV left. The size correction (after Kumagai and Oba) uses a static permittivity of 7.4 to 9.2 by axis. Of three sites it is on the one that is lowest at a charge of +2, by 0.13 and 0.86 eV in PBEsol. Its other charges were started only there, and on another site its levels may differ. Of the eight sites that O has, only three were calculated.", "VASP then ran HSE06 on three of the defect's structures and on the perfect cell, with the atoms held. Those are the states that were stable in r²SCAN or might become so, and the hybrid hasn't tested any other charge. The valence-band top is the perfect cell's highest level, moved by r²SCAN's step from its k-point to the true top, and the gap of 6.6 eV is HSE06's by our DFT code.", "As the Fermi level rises through the gap, the defect's charge goes from +2 to 0. (+2/0) lies 3.83 eV above the valence-band top and 2.78 eV below the conduction-band bottom. It takes more than one electron at once (negative U), and there the charge +1 lies 0.19 eV higher. No negative state was found to be stable in the gap.", "Counting from the valence-band top, the study from r²SCAN's energies, in the same gap, has (+2/0) at 3.82 eV.", "At a charge of +2, its 2 nearest B (at first 1.45 Å away) move about 0.45 Å outwards. At a charge of 0, its 2 nearest B (at first 1.45 Å away) move about 0.3 Å inwards.", "No run was made at a negative charge, since the search stops where PBEsol shows no level of the defect's own for more electrons, so such a state isn't ruled out.", "HSE06 often makes so wide a gap too narrow, by a few tenths of an eV or, in the widest, by over 2 eV, so levels may lie further from one edge or both than is given, and one just inside the true gap may be missed."]}, "run_times": {"this_property": ["Our DFT code, r²SCAN single point (27 atoms, 36 k-points): 20 s on 4 vCPUs (Intel Xeon).", "Our DFT code, HSE06 single point with band energies (27 atoms, 24 k-points, bands at 1 k-point): 2.9 min on 16 vCPUs (Intel Xeon).", "Our DFT code, r²SCAN single point with band energies (27 atoms, 72 k-points, bands at 4 k-points): 16 s on 16 vCPUs (Intel Xeon).", "Our DFT code, r²SCAN DFPT Γ-point phonons, permittivity and Born charges with their ground state (27 atoms, 36 k-points, further k-points of its own for the field's response): 73 s on 16 vCPUs (AMD EPYC).", "pydefect, finite-size charge corrections, 10 runs: 2 to 3 s each on 4 vCPUs, summing to 22 s.", "Its runs, timed or not, include those on the perfect crystal, and the semilocal search for the defect's structures."]}}